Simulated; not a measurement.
{"formula": "LuCuAs2", "space_group": "P4/nmm", "property": "plasma frequency and Fermi velocity", "method": {"name": "r²SCAN", "program": "The DFT code and BoltzTraP2 26.3.1", "known_error": "In our tests on 28 metals, its plasma frequencies missed the measured ones by 13% in the median and were mostly too high, most of all in the magnets Fe and FeSn, at 1.7 and 2.6 times the measured."}, "notes": ["BoltzTraP2 interpolated the bands from 2268 irreducible k-points. The sums over the Fermi surface are at 300 K, without spin–orbit coupling. The plasma frequency is Drude's, unscreened. All electrons are taken to have one mean free path λ, which isn't calculated. Correlations that make electrons heavier are left out."], "values": {"plasma_frequency_eV": 5.47, "rms_fermi_velocity_1e5_m_per_s": 10.7, "resistivity_times_mean_free_path_1e-16_ohm_m2": 19.7, "lowest_plasma_frequency_eV": 1.36, "highest_plasma_frequency_eV": 6.63, "resistivity_times_mean_free_path_along_best_axis_1e-16_ohm_m2": 13.6, "resistivity_times_mean_free_path_along_worst_axis_1e-16_ohm_m2": 217}, "structure": {"origin_choice": 2, "cell": {"a": 3.835, "c": 9.731}, "sites": [["Lu", "2c", 0.25, 0.25, 0.2667], ["Cu", "2a", 0.75, 0.25, 0], ["As", "2b", 0.75, 0.25, 0.5], ["As", "2c", 0.25, 0.25, 0.8367]], "relaxed_in": "r²SCAN", "starting_structure": "a calculated one from the Materials Project"}, "ground_state": {"method": "r²SCAN", "program": "dft", "energy_above_hull_meV_per_atom": 6, "magnetic_order": "none"}, "notes_on_the_results": {"notes": ["The plasma frequency is 6.63 eV in the ab plane and 1.36 along c, with a root mean square of 5.47. On their own k-mesh, these sums have 0.18 states per eV and atom at the Fermi level.", "The resistivity times λ is 13.6 × 10⁻¹⁶ Ω m² in the ab plane and 217 along c, with a harmonic mean of 19.7."]}, "run_times": {"this_property": ["r²SCAN single point with band energies, 2 runs (8 atoms, 300 k-points): 16 s (bands at 60 k-points) and 22 s (bands at 147 k-points) on 4 vCPUs (AMD EPYC).", "r²SCAN single point with band energies, 8 runs (8 atoms, 300 k-points): from 10 s (bands at 355 k-points) to 24 s (bands at 1,134 k-points) on 16 vCPUs (AMD EPYC), summing to 2.3 min.", "BoltzTraP2, band interpolation and Boltzmann transport, 5 runs (8 atoms, 4 bands): from 9 s (60 irreducible k-points) to 38 s (2,268 irreducible k-points) on 4 vCPUs (Intel Xeon), summing to 79 s.", "Together these used 45 vCPU-minutes."]}}